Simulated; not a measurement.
{"formula": "Y4InGa", "space_group": "P2_1/m", "property": "plasma frequency and Fermi velocity", "method": {"name": "r²SCAN", "program": "The DFT code and BoltzTraP2 26.3.1", "known_error": "In our tests on 28 metals, its plasma frequencies missed the measured ones by 13% in the median and were mostly too high, most of all in the magnets Fe and FeSn, at 1.7 and 2.6 times the measured."}, "notes": ["BoltzTraP2 interpolated the bands from 3488 irreducible k-points. The sums over the Fermi surface are at 300 K, without spin–orbit coupling. The plasma frequency is Drude's, unscreened. All electrons are taken to have one mean free path λ, which isn't calculated. Correlations that make electrons heavier are left out.", "These are the figures of the magnetic order that is given, and can change much with that order.", "The remaining notes are on the crystal's structure and ground state.", "r²SCAN can give a metal moments that are too large, or that the real one lacks, and can choose the wrong order."], "values": {"plasma_frequency_eV": 1.27, "rms_fermi_velocity_1e5_m_per_s": 2.2, "resistivity_times_mean_free_path_1e-16_ohm_m2": 73.9, "lowest_plasma_frequency_eV": 1.16, "highest_plasma_frequency_eV": 1.34, "resistivity_times_mean_free_path_along_best_axis_1e-16_ohm_m2": 64.5, "resistivity_times_mean_free_path_along_worst_axis_1e-16_ohm_m2": 86.9, "spin_polarisation_of_current_percent": -3}, "structure": {"cell": {"a": 5.731, "b": 6.874, "c": 8.65, "beta": 99.13}, "sites": [["Y", "2e", 0.1455, 0.25, 0.0547], ["Y", "2e", 0.8044, 0.25, 0.6316], ["Y", "4f", 0.335, 0.5102, 0.7411], ["In", "2e", 0.2386, 0.25, 0.4206], ["Ga", "2e", 0.6412, 0.25, 0.9591]], "relaxed_in": "r²SCAN", "starting_structure": "a calculated one from the Alexandria database"}, "ground_state": {"method": "r²SCAN", "program": "dft", "energy_above_hull_meV_per_atom": 45, "magnetic_order": "ferromagnetic"}, "notes_on_the_results": {"notes": ["The plasma frequency is 1.34 eV at 23° from [101], 1.30 along b and 1.16 along [10−1], with a root mean square of 1.27.", "The resistivity times λ is 64.5 × 10⁻¹⁶ Ω m² at 24° from the normal to the bc plane, 73.4 along b and 86.9 at 7° from [10−1], with a harmonic mean of 73.9.", "The mean plasma frequency is 0.88 eV for the majority spin and 0.91 eV for the minority spin, which add in squares. In these sums the two spins have 0.25 and 0.10 states per eV and atom, with root-mean-square velocities of 1.82 and 2.92 × 10⁵ m/s. With one relaxation time, the current's spin polarisation is 3%, in favour of the minority spin."]}, "run_times": {"this_property": ["r²SCAN single point with band energies, 22 runs (12 atoms, 280 k-points, spin-polarised): from 42 s (bands at 73 k-points) to 2.4 min (bands at 872 k-points) on 16 vCPUs (AMD EPYC), summing to 35 min.", "BoltzTraP2, band interpolation and Boltzmann transport, 4 runs (12 atoms): from 3 s (14 bands, 73 irreducible k-points) to 9 s (15 bands, 1,284 irreducible k-points) on 4 vCPUs (AMD EPYC), summing to 18 s.", "BoltzTraP2, band interpolation and Boltzmann transport (12 atoms, 15 bands, 3,488 irreducible k-points): 40 s on 32 vCPUs (AMD EPYC).", "Together these used 9.6 vCPU-hours."]}}